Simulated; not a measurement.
{"formula": "Cu3PdO6", "space_group": "P2/m", "property": "Bader charges", "method": {"name": "r²SCAN, with Bader's analysis of the density", "program": "our DFT code", "known_error": "In our tests on over 100 crystals, our DFT code's and VASP's mean charges of an element differed by 0.01 e in the median, and by about 0.3 e at most, in perchlorates, where our DFT code's match a calculation with all the electrons."}, "notes": ["Sites are numbered by element in the order of the structure's list, and are given only where an element's atoms differ by 0.05 e or more.", "A Bader charge is not an oxidation state: in a salt it's usually smaller, and in an alloy it also counts how the atoms share the space.", "Our own script averages the atoms' charges, and gives any maximum of the density on a bond between two like atoms of a non-metal or metalloid to those atoms.", "Electrons between the atoms, as in an electride, count as an atom's unless the density has a maximum there.", "The remaining notes are on the crystal's structure and ground state.", "r²SCAN binds monovalent Cu in oxides too weakly against divalent Cu and the metal, by about 0.1 eV for each Cu atom in our test against measurement. So it makes Cu₂O unstable against CuO and Cu, though the real one is stable.", "Without a U, r²SCAN can turn an insulating oxide or halide with moments into a metal.", "r²SCAN can give a metal moments that are too large, or that the real one lacks, and can choose the wrong order."], "caution": "The crystal's structure or ground state is in some doubt; see the notes after the results.", "structure": {"cell": {"a": 5.831, "b": 3.021, "c": 6.056, "beta": 109.15}, "sites": [["Cu", "1a", 0, 0, 0], ["Cu", "1e", 0.5, 0.5, 0], ["Cu", "1f", 0, 0.5, 0.5], ["Pd", "1g", 0.5, 0, 0.5], ["O", "2m", 0.1262, 0, 0.3334], ["O", "2m", 0.2887, 0, 0.965], ["O", "2n", 0.402, 0.5, 0.662]], "relaxed_in": "r²SCAN", "starting_structure": "a calculated one from the Alexandria database"}, "values": {"mean_charges_e": {"Cu": 1.33, "Pd": 1.48, "O": -0.91}, "charges_of_unlike_sites_e": {"Cu1": 1.24, "Cu2": 1.48, "Cu3": 1.26, "O1": -0.92, "O2": -0.94, "O3": -0.86}, "mean_basin_volumes_Å3": {"Cu": 9.0, "Pd": 11.1, "O": 10.5}}, "ground_state": {"method": "r²SCAN", "program": "our DFT code", "energy_above_hull_meV_per_atom": 53, "magnetic_order": "ferromagnetic", "kind_of_order_is_decided_in_this_method": false}, "notes_on_the_results": {"notes": ["The remaining notes are on the crystal's structure and ground state.", "The crystal's relaxation moved far from the starting structure.", "The crystal's relaxation began in space group Cmmm with 10 atoms in the primitive cell, and didn't keep that symmetry.", "The magnetic order is undecided, since an order that lay near or below parallel spins in rougher runs has no final run on this structure."]}, "run_times": {"this_property": ["Our DFT code, r²SCAN single point with Bader charges (10 atoms, 882 k-points, spin-polarised): 39 s on 16 vCPUs (AMD EPYC)."]}}